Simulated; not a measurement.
{"series": "Loss of PMe3 from M(PMe3)3 as a neutral molecule, in the gas", "what_changes": "the central atom, M", "about": "These values are gathered from the members' own records, and the series may have further members that aren't given here. A pair of members is compared in the methods that have both. The methods disagree on it if two put it in opposite orders, each by more than any stated margin, and it's otherwise too close to tell if one is within that margin. Signs are counted likewise. A percentage is null where the mean size is within the margin. Agreement between methods doesn't show that they're right.", "quantities": [{"quantity": "the reaction's enthalpy at 298 K, in kJ/mol", "methods_and_checks": ["Single points, in Gaussian bases, on PBE0-D3(BJ) structures, with shared vibrational and spin–orbit terms. CCSD(T) is in a triple-zeta basis, with MP2's correction to quadruple zeta. A member may never have been made. The check that follows covers only the members that are marked as within it. On 25 measured binding enthalpies of neutral ligands (mostly CO on transition metals, and amines and ethers on group 13), ωB97M-V is off by a mean of 13 kJ/mol (12%), and misses the marks that were set beforehand."], "members": [{"member": "Ni(PMe3)3", "note": "It's within the check.", "ωB97M-V": 130.5, "PBE0-D3(BJ)": 143.8, "r²SCAN-D4": 157.9, "ωB97M(2)": 167.6, "CCSD(T)": 139.1}, {"member": "Pd(PMe3)3", "ωB97M-V": 79.2, "PBE0-D3(BJ)": 87.7, "r²SCAN-D4": 89.5, "ωB97M(2)": 87.9, "CCSD(T)": 79.7}, {"member": "Pt(PMe3)3", "ωB97M-V": 100.4, "PBE0-D3(BJ)": 107.6, "r²SCAN-D4": 104.0, "ωB97M(2)": 104.3, "CCSD(T)": 89.7}], "agreement": {"margin": 4.0, "all methods": {"on_each_member's_sign": {"agree": 3, "disagree": 0}, "on_each_pair's_order": {"agree": 3, "disagree": 0}}, "PBE0-D3(BJ) against ωB97M-V": {"on_each_member's_sign": {"agree": 3, "disagree": 0}, "on_each_pair's_order": {"agree": 3, "disagree": 0}, "mean_difference": 9.67, "mean_absolute_difference_as_percent_of_the_mean_size": 9.4, "mean_absolute_difference_in_changes_between_members_as_percent_of_their_mean_size": 11.9}, "r²SCAN-D4 against ωB97M-V": {"on_each_member's_sign": {"agree": 3, "disagree": 0}, "on_each_pair's_order": {"agree": 3, "disagree": 0}, "mean_difference": 13.8, "mean_absolute_difference_as_percent_of_the_mean_size": 13.3, "mean_absolute_difference_in_changes_between_members_as_percent_of_their_mean_size": 46.4}, "ωB97M(2) against ωB97M-V": {"on_each_member's_sign": {"agree": 3, "disagree": 0}, "on_each_pair's_order": {"agree": 3, "disagree": 0}, "mean_difference": 16.6, "mean_absolute_difference_as_percent_of_the_mean_size": 16.0, "mean_absolute_difference_in_changes_between_members_as_percent_of_their_mean_size": 64.7}, "CCSD(T) against ωB97M-V": {"on_each_member's_sign": {"agree": 3, "disagree": 0}, "on_each_pair's_order": {"agree": 3, "disagree": 0}, "mean_difference": -0.533, "mean_absolute_difference_as_percent_of_the_mean_size": 6.4, "mean_absolute_difference_in_changes_between_members_as_percent_of_their_mean_size": 37.6}}}, {"quantity": "the length of the bond that breaks, in Å", "methods_and_checks": ["Relaxed in PBE0-D3(BJ), in the DFT code. On 33 measured gas-phase bond lengths, PBE0-D3(BJ) is off by a mean of 0.009 Å (0.5%), and passes the marks that were set beforehand."], "members": [{"member": "Ni(PMe3)3", "PBE0-D3(BJ)": 2.112}, {"member": "Pd(PMe3)3", "PBE0-D3(BJ)": 2.289}, {"member": "Pt(PMe3)3", "PBE0-D3(BJ)": 2.251}]}]}